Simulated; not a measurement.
{"formula": "TeCl4", "space_group": "C2/c", "property": "Bader charges", "method": {"name": "r²SCAN+rVV10, with Bader's analysis of the density", "program": "our DFT code", "known_error": "In our tests on over 100 crystals, our DFT code's and VASP's mean charges of an element differed by 0.01 e in the median, and by about 0.3 e at most, in perchlorates, where our DFT code's match a calculation with all the electrons."}, "notes": ["Sites are numbered by element in the order of the structure's list, and are given only where an element's atoms differ by 0.05 e or more.", "A Bader charge is not an oxidation state: in a salt it's usually smaller, and in an alloy it also counts how the atoms share the space.", "Our own script averages the atoms' charges, and gives any maximum of the density on a bond between two like atoms of a non-metal or metalloid to those atoms.", "The values leave out spin–orbit coupling.", "The remaining notes are on the crystal's structure and ground state.", "In a crystal of molecules, the gap in r²SCAN+rVV10 was typically 35 to 45% narrower than by G₀W₀ in our tests.", "With spin–orbit coupling a gap in r²SCAN+rVV10 is usually too narrow, so it needn't be nearer the real one than the gap without."], "caution": "The crystal's structure or ground state is in some doubt; see the notes after the results.", "structure": {"cell": {"a": 16.757, "b": 10.417, "c": 14.973, "beta": 116.8}, "sites": [["Te", "8f", 0.0011, 0.2309, 0.3925], ["Te", "8f", 0.1435, 0.4773, 0.821], ["Cl", "8f", 0.0002, 0.4899, 0.8804], ["Cl", "8f", -0.0002, 0.0065, 0.3769], ["Cl", "8f", 0.1131, 0.2412, 0.0583], ["Cl", "8f", 0.1183, 0.2388, 0.5549], ["Cl", "8f", 0.1346, 0.244, 0.3179], ["Cl", "8f", 0.133, 0.2517, 0.8124], ["Cl", "8f", 0.2468, 0.4917, 0.7557], ["Cl", "8f", 0.2484, 0.4828, 0.9906]], "relaxed_in": "r²SCAN+rVV10", "starting_structure": "a measured one from the Crystallography Open Database"}, "values": {"mean_charges_e": {"Te": 1.86, "Cl": -0.46}, "charges_of_unlike_sites_e": {"Cl1": -0.56, "Cl2": -0.43, "Cl3": -0.43, "Cl4": -0.42, "Cl5": -0.57, "Cl6": -0.44, "Cl7": -0.43, "Cl8": -0.43}, "mean_basin_volumes_Å3": {"Te": 18.1, "Cl": 31.7}}, "ground_state": {"method": "r²SCAN+rVV10", "program": "our DFT code", "energy_above_hull_meV_per_atom": 0, "magnetic_order": "none"}, "notes_on_the_results": {"notes": ["The remaining notes are on the crystal's structure and ground state.", "The ground state's band edges weren't searched for again with spin–orbit coupling, so its gap with that may be too wide."]}, "run_times": {"this_property": ["Our DFT code, r²SCAN+rVV10 single point with Bader charges (40 atoms, 45 k-points): 57 s on 16 vCPUs (Intel Xeon)."]}}